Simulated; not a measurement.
{"formula": "Rb2CdThSe4", "space_group": "P2/m", "property": "band gap", "method": {"name": "HSE06, without phonons or spin–orbit coupling, but for the values that name the coupling", "program": "dft", "known_error": "In our tests on 150 semiconductors to which it gave 1 to 4 eV, HSE06 missed the measured gap by 0.3 eV on average, and was up to about 1 eV too narrow in ionic ones."}, "notes": ["The change that spin–orbit coupling makes to the gap is from HSE06 made self-consistent with it.", "Coordinates of k are in the reciprocal axes of the conventional cell."], "values": {"band_gap_eV": 2.34, "gap_type": "indirect", "valence_top_at": "zone-boundary point k = (0.5, 0, 0)", "conduction_bottom_at": "Γ", "least_direct_gap_eV": 2.58, "least_direct_gap_at": "zone-boundary point k = (0.5, 0, −0.5)", "band_gap_with_spin_orbit_eV": 2.33, "least_direct_gap_with_spin_orbit_eV": 2.57}, "structure": {"cell": {"a": 7.281, "b": 4.284, "c": 8.358, "beta": 108.44}, "sites": [["Rb", "1a", 0, 0, 0], ["Rb", "1e", 0.5, 0.5, 0], ["Cd", "1f", 0, 0.5, 0.5], ["Th", "1g", 0.5, 0, 0.5], ["Se", "2m", 0.2275, 0, 0.6916], ["Se", "2n", 0.2721, 0.5, 0.2925]], "relaxed_in": "r²SCAN+rVV10", "starting_structure": "a calculated one from the Alexandria database"}, "ground_state": {"method": "r²SCAN+rVV10", "program": "dft", "energy_above_hull_meV_per_atom": 40, "band_gap_eV": 1.97, "band_gap_with_spin_orbit_eV": 1.96, "magnetic_order": "none"}, "run_times": {"this_property": ["HSE06 single point with band energies, 2 runs (8 atoms): 6 s (16 k-points, bands at 1 k-point) and 32 s (48 k-points, bands at 7 k-points) on 16 vCPUs.", "HSE06+SOC single point with band energies (8 atoms, 16 k-points, bands at 1 k-point): 85 s on 16 vCPUs (Intel Xeon).", "Together these used 33 vCPU-minutes."]}}